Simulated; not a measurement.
{"formula": "VOF", "space_group": "P2_1/c", "property": "Bader charges", "method": {"name": "r²SCAN+U (U = 1 eV on V), with Bader's analysis of the density", "program": "our DFT code", "known_error": "In our tests on over 100 crystals, our DFT code's and VASP's mean charges of an element differed by 0.01 e in the median, and by about 0.3 e at most, in perchlorates, where our DFT code's match a calculation with all the electrons."}, "notes": ["A Bader charge is not an oxidation state: in a salt it's usually smaller, and in an alloy it also counts how the atoms share the space.", "Our own script averages the atoms' charges, and gives any maximum of the density on a bond between two like atoms of a non-metal or metalloid to those atoms.", "The remaining notes are on the crystal's structure and ground state.", "In our tests on oxides, the gap in r²SCAN with a U missed measured ones by 0.5 eV on average, and was about as often too wide as too narrow.", "r²SCAN+U can choose the wrong magnetic order, or give one to a crystal that really has none."], "caution": "The crystal's structure or ground state is in some doubt; see the notes after the results.", "values": {"mean_charges_e": {"V": 1.99, "O": -1.19, "F": -0.8}, "mean_basin_volumes_Å3": {"V": 8.2, "O": 12.5, "F": 12.2}}, "structure": {"cell": {"a": 5.11, "b": 4.605, "c": 5.588, "beta": 92.47}, "sites": [["V", "4e", 0.2222, 0.0182, 0.3405], ["O", "4e", 0.0806, 0.2214, 0.6184], ["F", "4e", 0.4191, 0.732, 0.1092]], "relaxed_in": "r²SCAN+U (U = 1 eV on V)", "starting_structure": "a calculated one from the Materials Project"}, "ground_state": {"method": "r²SCAN+U", "program": "our DFT code", "energy_above_hull_meV_per_atom": 39, "magnetic_order": "ferromagnetic", "kind_of_order_is_decided_in_this_method": false}, "notes_on_the_results": {"notes": ["The remaining notes are on the crystal's structure and ground state.", "The crystal lies 39 meV per atom above another structure of this formula, one from our own calculations in space group Pmn2_1.", "The magnetic order is undecided, since the lowest states are too close to rank with confidence.", "The gap depends on the order: in r²SCAN+U and on the same k-points, another state, with opposed spins and no net moment, has a gap that is 0.08 eV wider."]}, "run_times": {"this_property": ["Our DFT code, r²SCAN+U single point with Bader charges (12 atoms, 300 k-points, spin-polarised): 39 s on 16 vCPUs (Intel Xeon)."]}}